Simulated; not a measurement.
{"formula": "HoMnO3", "space_group": "P6_3cm", "property": "relaxed structure and ground state", "method": {"name": "vdW-DF-cx", "program": "VASP 6.6.1", "in_general": "The crystal is relaxed with density functional theory in VASP, a plane-wave PAW code, using vdW-DF-cx, a nonlocal van der Waals functional, with spin. DFT starts from a learned potential's guess (PET-MAD or PET-OMat) where that lies near the starting structure, and from the starting structure too where the guess goes far. A few collinear magnetic orders are tried wherever a moment survives, and the relaxation keeps the starting symmetry unless such an order lowers it. All this is at 0 K, for perfectly ordered crystals, without zero-point energy, spin–orbit coupling or a Hubbard U. VASP gives the energies, forces and stresses, and our own optimiser moves the atoms and the cell, with the stress corrected for the finite cutoff.", "caveats": ["Holding 4f in the core can leave false steps in formation energy against La and Lu, which keep it in the valence. We haven't measured them in vdW-DF-cx. A frozen 4f shell overstates the lanthanides' contraction. In our r²SCAN tests against measured cells, insulators' volumes were typically 2% too large with Pr or Nd and 1 to 2% too small with Dy to Tm, against 0.5% too large with Y, La or Lu.", "This functional's exchange is a GGA's, which makes a magnetic insulator's gap far too narrow, or closes it. In our test rev-vdW-DF2 gave NiCl₂ 1.0 eV, where HSE06 gave 4.2.", "Our PAW files hold the 4f electrons of Ho in the core, as those of a trivalent ion, so its 4f moments and levels are left out unless a method treats that shell by name."]}, "notes": ["Ho is calculated as trivalent, with its 4f electrons held in the core, so their moment and levels are left out.", "Holding 4f in the core can leave false steps in formation energy against La and Lu, which keep it in the valence. We haven't measured them in vdW-DF-cx. A frozen 4f shell overstates the lanthanides' contraction. In our r²SCAN tests against measured cells, insulators' volumes were typically 2% too large with Pr or Nd and 1 to 2% too small with Dy to Tm, against 0.5% too large with Y, La or Lu.", "This functional's exchange is a GGA's, which makes a magnetic insulator's gap far too narrow, or closes it. In our test rev-vdW-DF2 gave NiCl₂ 1.0 eV, where HSE06 gave 4.2."], "values": {"volume_Å3_per_atom": 12.06, "density_g_per_cm3": 7.38, "formation_energy_eV_per_atom": -2.807, "band_gap_eV": 0.59, "least_direct_gap_eV": 0.59, "magnetic_order_without_4f_moments": "antiferromagnetic", "net_spin_moment_without_4f_moments_μB_per_formula_unit": 0.0, "largest_atomic_spin_moment_without_4f_moments_μB": 3.03}, "structure": {"cell": {"a": 6.045, "c": 11.429}, "sites": [["Ho", "2a", 0, 0, 0], ["Ho", "4b", "1/3", "2/3", 0.0489], ["Mn", "6c", 0.3338, 0, 0.2782], ["O", "2a", 0, 0, 0.3008], ["O", "4b", "1/3", "2/3", 0.2585], ["O", "6c", 0.3031, 0, 0.1152], ["O", "6c", 0.3625, 0, 0.4409]], "relaxed_in": "vdW-DF-cx", "starting_structure": "a measured one from the Crystallography Open Database", "before_relaxation": {"space_group": "P6_3cm", "cell": {"a": 6.141, "c": 11.412}, "sites": [["Ho", "2a", 0, 0, 0], ["Ho", "4b", "1/3", "2/3", 0.0425], ["Mn", "6c", 0.3224, 0, 0.2731], ["O", "2a", 0, 0, 0.2968], ["O", "4b", "1/3", "2/3", 0.2561], ["O", "6c", 0.3054, 0, 0.1131], ["O", "6c", 0.3567, 0, 0.4405]]}}, "measured": ["Measured at an unlisted temperature: a = 6.141 Å and c = 11.412 Å (Muñoz et al., Chemistry of Materials 13, 1497, 2001; COD 4002323). The relaxed volume is 3.0% smaller. In the measured cell, the relaxed fractional coordinates put every atom within 0.08 Å of its measured place."], "notes_on_the_results": {"notes": ["Relaxed HoMnO₃: space group P6_3cm, 30 atoms in the primitive cell, 12.06 Å³ per atom, 7.38 g/cm³", "Neighbours: Ho1 and Ho2 have 7 O at 2.24 to 2.40 Å. Mn has 5 O (2 at 1.87 and 3 at 2.03 Å) [MnO₅ trigonal bipyramid]. O1 and O2 have 3 Mn at 2.03 Å and 1 Ho at 2.28 to 2.40 Å. O3 and O4 have 1 Mn at 1.87 Å and 3 Ho at 2.24 to 2.29 Å. The shortest Ho–Mn distance is 3.24 Å, Mn–Mn 3.49 Å and Ho–Ho 3.49 Å.", "Formation energy: −2.807 eV per atom, from hcp Ho (space group P6_3/mmc), antiferromagnetic fcc Mn (space group Fm-3m, not its usual form) and O₂ molecules.", "Magnetism: undecided, since the lowest states are too close to rank with confidence. One has a net moment of 1.3 μB per formula unit, and the results here are for another, which is antiferromagnetic, with no net moment. Spins are opposed in 2/3 of the Mn–Mn pairs at 3.49 Å. The moments within atomic spheres, whose radii are about 0.4 of each atom's shortest bond and so grow with it, are Mn ±3.03 and ±2.92; O4 ±0.03 μB. Ho's 4f moment is left out, since its 4f electrons are held in the core.", "This is the lowest state found from 11 collinear starts. On the structure relaxed from parallel spins, rougher runs with fewer k-points give the states these energies in meV per Mn, by the share of Mn–Mn pairs that are opposed: this order (2/3 at 3.52 Å, 5/9 at 6.04 Å and none at 6.09 Å), −68; 2/3 at 3.52 Å, 4/9 at 6.04 Å and none at 6.09 Å, −68; 2/3 at 3.52 Å, 2/3 at 6.04 Å and 2/3 at 6.09 Å, −63; 4/9 at 3.52 Å, 7/9 at 6.04 Å and 2/3 at 6.09 Å, −41; parallel, 0. With each relaxed and with the full k-points, this state lies 75 meV per Mn below parallel spins. The list leaves out further states, from −36 up. In the list, the state at 0 is a metal.", "Band gap (vdW-DF-cx): 0.59 eV, direct, at A. The valence bands are as high at a point near k = (0.3, 0, 0.45), to within 0.01 eV. Here k is in the reciprocal axes of the conventional cell."]}, "run_times": {"this_calculation": ["The learned potential PET-OMat, first guess at the structure, which DFT may not use (30 atoms): 8 s on 4 vCPUs (AMD EPYC).", "VASP, vdW-DF-cx single point, 19 runs (spin-polarised): from 3.7 min (30 atoms, 108 k-points, light settings) to 35 min (60 atoms, 54 k-points) on 32 vCPUs, summing to 3.7 h.", "The learned potential PET-OMat, finite-difference Hessian to precondition DFT's relaxation, 4 runs: from 13 s (30 atoms) to 19 s (60 atoms) on 4 vCPUs (AMD EPYC), summing to 64 s.", "VASP, vdW-DF-cx relaxation, 4 runs (spin-polarised): from 15 min (30 atoms, 32 k-points, 4 steps) to 60 min (60 atoms, 16 k-points, 4 steps) on 32 vCPUs, summing to 1.9 h.", "VASP, vdW-DF-cx single point with band energies (30 atoms, 108 k-points, bands at 249 k-points, spin-polarised): 94 min on 32 vCPUs (AMD EPYC).", "Together these used 228 vCPU-hours."]}}